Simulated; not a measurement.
{"formula": "CsCoRe2O8", "space_group": "C2/m", "property": "magnetic ground state among collinear orders", "method": {"name": "r²SCAN+U (U = 2.3 eV on Co)", "program": "dft", "known_error": "On oxides and halides with a U in our tests, it told rightly whether a magnet has a net moment or is an antiferromagnet in 158 of 184, missed measured ordered moments by 0.3 μB on average, and gave an order to 10 of 11 that really have none. Its competing phases and elements may have used any of our builds. Put on one zero, their energies agreed within 0.13 meV per atom in nine of ten, but about one magnetic run in fifty ended in another state."}, "notes": ["The moments are spins alone, and a site's is that within a sphere whose radius is about 0.4 of its atom's shortest bond.", "The values with spin–orbit coupling rest on a further run, with no atom moved and the spins started along c. All the others leave it out.", "In our tests on oxides, the gap in r²SCAN with a U missed measured ones by 0.5 eV on average, and was about as often too wide as too narrow."], "caution": "Some of these results are doubtful; see the notes after them.", "values": {"magnetic_order": "ferromagnetic", "kind_of_order_is_decided_in_this_method": false, "net_moment_μB_per_formula_unit": 2.0, "magnetisation_T": 0.1, "site_moments_μB": {"Co": 1.93}, "with_spin_orbit": {"sizes_of_spin_moments_μB": {"Co": 1.94}, "net_spin_moment_μB_per_formula_unit": 2.0}, "without_it_on_the_same_k_points": {"sizes_of_spin_moments_μB": {"Co": 1.93}, "net_spin_moment_μB_per_formula_unit": 2.0}, "list_of_orders": [{"order": "spins opposed in none of the Co–Co pairs at 5.49 Å, none at 5.90 Å and all at 8.43 Å", "energy_meV_per_magnetic_atom": 0.0}, {"order": "parallel spins", "energy_meV_per_magnetic_atom": 0}, {"order": "spins opposed in half of the Co–Co pairs at 5.49 Å, all at 5.90 Å and all at 8.43 Å", "energy_meV_per_magnetic_atom": 1.5}, {"order": "spins opposed in half of the Co–Co pairs at 5.49 Å, all at 5.90 Å and none at 8.43 Å", "energy_meV_per_magnetic_atom": 1.5}, {"order": "spins opposed in all of the Co–Co pairs at 5.49 Å, none at 5.90 Å and none at 8.43 Å", "energy_meV_per_magnetic_atom": 9.2}]}, "structure": {"cell": {"a": 9.269, "b": 5.898, "c": 8.427, "beta": 95.03}, "sites": [["Cs", "2a", 0, 0, 0], ["Co", "2c", 0, 0, 0.5], ["Re", "4i", 0.369, 0, 0.7], ["O", "4i", 0.2142, 0, 0.5692], ["O", "4i", 0.3231, 0, 0.8954], ["O", "8j", 0.0293, 0.2573, 0.33]], "relaxed_in": "r²SCAN+U (U = 2.3 eV on Co)", "starting_structure": "a calculated one from the Alexandria database"}, "ground_state": {"method": "r²SCAN+U", "program": "dft", "energy_above_hull_meV_per_atom": 62}, "notes_on_the_results": {"notes": ["By their coarse meshes of k-points, the list's energies can be several meV off.", "The magnetic order is undecided, since the lowest states are too close to rank with confidence. One of them has opposed spins and no net moment, and the values are for another.", "This is the lowest state found from eight collinear starts. The list's distances and energies, per Co, are from rougher runs with fewer k-points, on the structure relaxed from parallel spins. With the full k-points, and relaxed only where that promised a gain, the best other state lies within 0.1 meV per Co of it. In the rougher runs, an opposed order at +1.5 meV per Co has a gap in r²SCAN+U that is 0.11 eV wider than parallel spins'. The list leaves out further states, from +4.7 up."]}}